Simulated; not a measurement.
{"formula": "Be2C", "space_group": "Fm-3m", "property": "point defect", "of": {"defect": "Al on C's site"}, "method": {"name": "HSE06 supercell at one k-point, with the atoms held where r²SCAN left them after a search in PBEsol, and corrected for its size", "program": "VASP 6.6.1, with our DFT code for the band gap and the permittivities, and pydefect 0.10.1 for the correction"}, "notes": ["Only the nearest neighbours are listed, so longer bonds may be left out.", "The remaining notes are on the crystal's structure and ground state.", "The gap in r²SCAN is typically 20 to 30% too narrow, by our tests."], "values": {"host_band_gap_eV": 1.91, "stable_charges": [2, 1, 0, -1], "transition_levels": [{"charges": "+2/+1", "above_valence_band_eV": 0.33, "below_conduction_band_eV": 1.58}, {"charges": "+1/0", "above_valence_band_eV": 0.88, "below_conduction_band_eV": 1.04}, {"charges": "0/-1", "above_valence_band_eV": 1.28, "below_conduction_band_eV": 0.63}]}, "structure": {"cell": {"a": 4.321}, "sites": [["Be", "8c", 0.25, 0.25, 0.25], ["C", "4a", 0, 0, 0]], "relaxed_in": "r²SCAN", "starting_structure": "a measured one from the Crystallography Open Database"}, "ground_state": {"method": "r²SCAN", "program": "our DFT code", "energy_above_hull_meV_per_atom": 0, "magnetic_order": "none"}, "notes_on_the_results": {"notes": ["Charges from +3 to −1 were calculated, in a supercell of 108 atoms whose images lie 9.7 Å apart. There, at one mean-value k-point, away from Γ, VASP relaxed 13 defect structures with PBEsol, and then, with r²SCAN, the best at each charge that the defect held. A relaxation stops, often at its first step in the second functional, once it is predicted to gain under 4 meV more in the first or 8 meV in the second, and that gain is counted. One that runs out of steps may have up to 50 meV left. The size correction (after Kumagai and Oba) uses a static permittivity of 14.5.", "VASP then ran HSE06 on five of the defect's structures and on the perfect cell, with the atoms held. Those are the states that were stable in r²SCAN or might become so, and the hybrid hasn't tested any other charge. The valence-band top is the perfect cell's highest level, moved by r²SCAN's step from its k-point to the true top, and the gap of 1.9 eV is HSE06's by our DFT code.", "As the Fermi level rises through the gap, the defect's charge goes from +2 to +1, then 0, then −1. (+2/+1) lies 0.33 eV above the valence-band top and 1.58 eV below the conduction-band bottom. (+1/0) lies 0.88 eV above the valence-band top and 1.04 eV below the conduction-band bottom. (0/−1) lies 1.28 eV above the valence-band top and 0.63 eV below the conduction-band bottom.", "Counting from the valence-band top, the study from r²SCAN's energies, in the same gap, has (+3/+2) at 0.07 eV; (+2/+1) at 0.49 eV; (+1/0) at 0.97 eV; (0/−1) at 1.41 eV.", "At a charge of −1, it has 8 Be at 2.04 Å, where C had 8 Be at 1.87 Å. At a charge of 0, with one unpaired electron and 37% of the atoms' spin on one Al and two Be, it has 8 Be at 2.06 to 2.10 Å, where C had 8 Be at 1.87 Å. At a charge of +1, it has 8 Be at 2.06 to 2.14 Å, where C had 8 Be at 1.87 Å. At a charge of +2, with one unpaired electron and 42% of the atoms' spin on one Al and two Be, it has 8 Be at 2.10 to 2.18 Å, where C had 8 Be at 1.87 Å."], "on_the_method": {"known_error": "Only two deep acceptors' levels were checked, which were 0.06 and 0.13 eV deeper than measured."}}, "run_times": {"this_property": ["Our DFT code, r²SCAN single point (3 atoms, 432 k-points): 4 s on 4 vCPUs (AMD EPYC).", "Our DFT code, HSE06 single point with band energies (3 atoms, 432 k-points, bands at 1 k-point): 5 s on 16 vCPUs (AMD EPYC).", "Our DFT code, r²SCAN single point with band energies (3 atoms, 10×10×10 k-mesh, bands at 4 k-points): 4 s on 4 vCPUs (AMD EPYC).", "Our DFT code, r²SCAN DFPT Γ-point phonons, permittivity and Born charges with their ground state (3 atoms, 432 k-points, further k-points of its own for the field's response): 6 s on 4 vCPUs (AMD EPYC).", "pydefect, finite-size charge corrections, 19 runs: 2 to 3 s each on 4 vCPUs, summing to 41 s.", "Its runs, timed or not, include those on the perfect crystal, and the semilocal search for the defect's structures."]}}